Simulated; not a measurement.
{"formula": "Li5MnI8", "space_group": "Cmmm", "property": "band gap", "method": {"name": "HSE06, without phonons or spin–orbit coupling", "program": "dft", "known_error": "We have no test on such magnets, and in our tests on 44 magnetic insulators of 3d metals HSE06 missed the measured gap by 0.7 eV on average."}, "notes": ["The least direct gap is taken within one spin.", "Spin–orbit coupling, which is left out, may narrow or close this gap.", "In our tests on 207 iodides, it took 0.2 eV off the gap in the median, and up to 0.5.", "HSE06's band edges were sought on its k-mesh, at points where the ground state's bands lie at or near their edges, and where its own levels pointed to a narrower gap. So a place that symmetry doesn't fix is usually taken from those bands, and is only rough.", "HSE06 can hold up moments and open a false gap in a compound that is really a metal, as many with one d electron or a mixed valence are.", "HSE06 with spin–orbit coupling isn't set up here for magnets.", "Coordinates of k are in the reciprocal axes of the conventional cell.", "The remaining notes are on the crystal's structure and ground state.", "r²SCAN+U+rVV10 can choose the wrong magnetic order, or give one to a crystal that really has none."], "caution": "The crystal's structure or ground state is in some doubt; see the notes after the results.", "values": {"band_gap_eV": 0.33, "gap_type": "indirect", "valence_top_at": "Γ", "conduction_bottom_at": "zone-boundary point k = (0.5, 0.5, 0.5)", "least_direct_gap_eV": 0.42, "least_direct_gap_at": "near k = (0.58, 0.28, 0.5)", "band_gap_with_spin_orbit_eV": null, "sizes_of_the_largest_moments_within_atomic_spheres_μB": {"Mn": 4.33}}, "structure": {"cell": {"a": 8.3, "b": 11.992, "c": 8.26}, "sites": [["Li", "2a", 0, 0, 0], ["Li", "8m", 0.25, 0.25, 0.2451], ["Mn", "2d", 0, 0, 0.5], ["I", "4i", 0, 0.2578, 0], ["I", "4j", 0, 0.2461, 0.5], ["I", "8o", 0.2384, 0, 0.2607]], "relaxed_in": "r²SCAN+U+rVV10 (U = 1.7 eV on Mn)", "starting_structure": "a calculated one, made by putting other elements into a structure from the Materials Project or the Crystallography Open Database and relaxing it with the learned potential PET-OMat"}, "ground_state": {"method": "r²SCAN+U+rVV10", "program": "dft", "energy_above_hull_meV_per_atom": 36, "band_gap_eV": 0.0, "band_gap_with_spin_orbit_eV": 0.0, "magnetic_order": "ferromagnetic", "kind_of_order_is_decided_in_this_method": false}, "notes_on_the_results": {"notes": ["Both edges belong to the majority spin.", "The remaining notes are on the crystal's structure and ground state.", "The magnetic order is undecided, since the lowest states are too close to rank with confidence.", "The crystal comes out as a metal with its U, which suits insulators: a U favours moments, and an order of charges or orbitals that would open a gap can be missed.", "Spin–orbit coupling takes the ground state's density of states at the Fermi level from 0.28 to 0.38 per eV per atom."]}, "run_times": {"this_property": ["HSE06 single point with band energies, 2 runs (14 atoms, 48 k-points, spin-polarised): 91 s (bands at 6 k-points) and 2.9 min (bands at 9 k-points) on 16 vCPUs (Intel Xeon).", "HSE06 single point with band energies (14 atoms, 48 k-points, bands at 6 k-points, spin-polarised): 2.1 min on 32 vCPUs (Intel Xeon).", "PBEsol+U single point, 2 runs (14 atoms, 8 k-points, spin-polarised): 10 to 13 s each on 4 vCPUs (Intel Xeon).", "PBEsol+U search for the lowest filling of the orbitals (14 atoms, 8 k-points, spin-polarised, light settings): 21 s on 4 vCPUs (Intel Xeon).", "Together these used 2.3 vCPU-hours."]}}